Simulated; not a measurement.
{"formula": "CuMnRhO6", "space_group": "C2/c", "property": "relaxed structure and formation energy", "method": {"name": "r²SCAN+U (U = 3 eV on Cu and 1.7 eV on Mn)", "program": "dft", "known_error": "On oxides, oxysalts and halides of mono- and divalent Cu in our tests, each left out of the fit of its elements' energies, it missed measured formation enthalpies by 0.02 eV per atom on average. Its competing phases and elements may have used any of our builds. Put on one zero, their energies agreed within 0.13 meV per atom in nine of ten, but about one magnetic run in fifty ended in another state."}, "notes": ["A learned potential took the relaxation's first steps, and DFT finished it. No distortion of lower symmetry was looked for, except any that an order of spins or orbitals brings, so the crystal may be unstable against one.", "The hull is built from a list of measured and predicted phases of these elements, in the same method. Most of those were relaxed by a learned potential and then loosely by DFT, which in a few left the potential's cell as it was.", "The energies of the metals with a U, and of O₂, F₂ and Cl₂, each have a shift that is fitted to measured formation enthalpies.", "A label such as O1 counts that element's sites, in the structure's order.", "The formation energy is relative to Cu's fitted energy, Mn's fitted energy, fcc Rh and O₂'s fitted energy.", "Our list of phases has no other structure of this formula, so none was compared.", "Its gap is called direct or indirect in the zone of the magnetic cell, which is twice as large as the crystal's primitive cell and folds its bands.", "The calculation leaves out spin–orbit coupling, which is strong on Rh, and can change or remove the moments, and with them the order and any gap.", "r²SCAN+U can choose the wrong magnetic order, or give one to a crystal that really has none.", "Where Cu is beyond divalent, the gap and the moments can be false: r²SCAN with a U gave both to LaCuO₃, whose films are paramagnetic metals (Wang et al., arXiv:2504.07369, 2025).", "With a U, an order of the d orbitals can distort a crystal far more than it really does."], "caution": "Some of these results are doubtful; see the notes after them.", "values": {"formation_energy_eV_per_atom": -1.0, "energy_above_hull_meV_per_atom": 145, "band_gap_eV": 0.19, "gap_is_direct": false, "least_direct_gap_eV": 0.27, "density_g_per_cm3": 5.77, "volume_Å3_per_atom": 10.14, "magnetic_order": "antiferromagnetic", "kind_of_order_is_decided_in_this_method": true, "net_moment_μB_per_formula_unit": 0.0, "dimensions_of_bonding": 3, "is_polar": false, "nearest_neighbours_Å": {"Mn–O": 1.87, "Rh–O": 1.9, "Cu–O": 1.96}, "neighbours": {"Cu": "6 O (2 at 1.96, 2 at 2.00 and 2 at 2.29 Å) [CuO₆ octahedron, uneven bonds, angles 85 to 95°]", "Mn": "6 O (2 at 1.87, 2 at 1.88 and 2 at 1.89 Å) [MnO₆ octahedron, angles 84 to 94°]", "Rh": "6 O (2 at 1.90, 2 at 1.93 and 2 at 1.96 Å) [RhO₆ octahedron, angles 82 to 96°]", "O1": "1 Mn at 1.87 Å, 1 Rh at 1.90 Å (Mn–O–Rh 97°) and 1 Cu at 2.29 Å", "O2": "1 Mn at 1.88 Å, 1 Cu at 1.96 Å and 1 Rh at 1.96 Å", "O3": "1 Mn at 1.89 Å, 1 Rh at 1.93 Å and 1 Cu at 2.00 Å"}, "shortest_distances_of_other_pairs_Å": {"Mn–Rh": 2.82, "Cu–Rh": 3.48, "Cu–Mn": 3.5}, "lowest_mixture_of_other_formulas": [{"formula": "MnO2", "space_group": "P4_2/mnm", "share_of_atoms": 0.333, "formation_energy_eV_per_atom": -1.836, "structure_is_from": "the Materials Project"}, {"formula": "RhO2", "space_group": "P4_2/mnm", "share_of_atoms": 0.333, "formation_energy_eV_per_atom": -1.055, "structure_is_from": "the Materials Project"}, {"formula": "CuO", "space_group": "C2/c", "share_of_atoms": 0.222, "formation_energy_eV_per_atom": -0.813, "structure_is_from": "the Materials Project"}, {"formula": "O2", "share_of_atoms": 0.111}], "energy_above_that_mixture_meV_per_atom": 145}, "structure": {"cell": {"a": 5.051, "b": 8.37, "c": 8.664, "beta": 94.59}, "sites": [["Cu", "4a", 0, 0, 0], ["Mn", "4e", 0, 0.329, 0.25], ["Rh", "4e", 0, 0.666, 0.25], ["O", "8f", 0.125, 0.4953, 0.1316], ["O", "8f", 0.1554, 0.173, 0.1293], ["O", "8f", 0.1688, 0.1743, 0.6311]], "relaxed_in": "r²SCAN+U (U = 3 eV on Cu and 1.7 eV on Mn)", "before_relaxation": {"source": "a calculated one from the Alexandria database", "space_group": "P-31c", "cell": {"a": 4.989, "c": 8.613}, "sites": [["Cu", "2b", 0, 0, 0], ["Mn", "2c", "1/3", "2/3", 0.25], ["Rh", "2d", "2/3", "1/3", 0.25], ["O", "12i", 0.0067, 0.3545, 0.126]]}}, "notes_on_the_results": {"notes": ["The crystal's relaxation began in space group P-31c with 18 atoms in the primitive cell, and didn't keep that symmetry.", "Through its 6 O, Cu shares corners with 6 Mn and 6 Rh. Through its 6 O, Mn shares edges with 3 Rh, and corners with 6 Cu. Through its 6 O, Rh shares edges with 3 Mn, and corners with 6 Cu.", "Occupations of the d shells' natural orbitals, out of 1 for each spin, with U = 3 eV on Cu and 1.7 eV on Mn: Cu, majority 0.99 × 3, 0.98, 0.97 and minority 0.99 × 3, 0.93, 0.34; Mn, majority 0.99, 0.98 × 2, 0.49, 0.47 and minority 0.33, 0.32, 0.15, 0.13 × 2.", "The electrons with a U may settle in several states, and this is the lowest that a search found in this cell. The orbitals with a U have less symmetry than the starting structure, and the atoms were free to follow.", "The crystal has moments on Rh, which has no U, and in our tests on such compounds so narrow a gap in r²SCAN+U was typically a seventh of HSE06's."]}, "run_times": {"relaxation_and_ground_state": ["The learned potential PET-OMat, first guess at the structure, which DFT may not use (18 atoms): 9 s on 4 vCPUs (Intel Xeon).", "r²SCAN+U single point, 19 runs: from 17 s (36 atoms, 16 k-points, spin-polarised, light settings) to 2.6 min (18 atoms, 75 k-points, spin-polarised) on 4 vCPUs (AMD EPYC), summing to 11 min.", "r²SCAN+U single point, 31 runs (spin-polarised): from 11 s (18 atoms, 168 k-points, light settings) to 40 s (36 atoms, 108 k-points) on 16 vCPUs, summing to 11 min.", "r²SCAN+U search for the lowest filling of the orbitals, 3 runs (spin-polarised, light settings): from 29 s (36 atoms, 12 k-points) to 16 min (18 atoms, 18 k-points) on 4 vCPUs (AMD EPYC), summing to 19 min.", "r²SCAN+U relaxation, 5 runs (spin-polarised): from 38 s (36 atoms, 54 k-points, 8 steps) to 1.8 min (18 atoms, 320 k-points, 16 steps) on 16 vCPUs (AMD EPYC), summing to 4.7 min.", "r²SCAN+U single point with band energies, 4 runs (36 atoms, 108 k-points, spin-polarised): from 26 s (bands at 10 k-points) to 79 s (bands at 140 k-points) on 16 vCPUs (AMD EPYC), summing to 3.3 min.", "Together these used 7.1 vCPU-hours."]}}